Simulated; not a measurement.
{"formula": "Y6PN2S3", "space_group": "C2/m", "property": "relaxed structure and formation energy", "method": {"name": "r²SCAN", "program": "dft", "known_error": "On compounds other than oxides and halides in our tests, it missed measured formation enthalpies by 0.06 eV per atom and volumes by 1.6% on average. Its competing phases and elements may have used any of our builds. Put on one zero, their energies agreed within 0.13 meV per atom in nine of ten, but about one magnetic run in fifty ended in another state."}, "notes": ["A learned potential took the relaxation's first steps, and DFT finished it. No distortion of lower symmetry was looked for, except any that an order of spins or orbitals brings, so the crystal may be unstable against one.", "The hull is built from a list of measured and predicted phases of these elements, in the same method. Most of those were relaxed by a learned potential and then loosely by DFT, which in a few left the potential's cell as it was.", "In our tests the cohesive energies of 22 transition metals missed by 0.4 eV per atom on average, and a compound carries its elements' errors in proportion.", "The states at the Fermi level are averaged over about 0.1 eV.", "A label such as Y1 counts that element's sites, in the structure's order.", "Our list of phases has no other structure of this formula, so none was compared."], "structure": {"cell": {"a": 16.621, "b": 3.74, "c": 7.684, "beta": 104.85}, "sites": [["Y", "4i", 0.1691, 0, 0.1184], ["Y", "4i", 0.1779, 0, 0.5625], ["Y", "4i", 0.4846, 0, 0.7432], ["P", "2a", 0, 0, 0], ["N", "4i", 0.329, 0, 0.6614], ["S", "2c", 0, 0, 0.5], ["S", "4i", 0.3364, 0, 0.1686]], "relaxed_in": "r²SCAN", "before_relaxation": {"source": "a calculated one from the Alexandria database", "space_group": "C2/m", "cell": {"a": 16.684, "b": 3.753, "c": 7.698, "beta": 104.9}, "sites": [["Y", "4i", 0.1693, 0, 0.1174], ["Y", "4i", 0.1779, 0, 0.5629], ["Y", "4i", 0.4839, 0, 0.7429], ["P", "2a", 0, 0, 0], ["N", "4i", 0.3293, 0, 0.662], ["S", "2c", 0, 0, 0.5], ["S", "4i", 0.3369, 0, 0.1693]]}}, "values": {"formation_energy_eV_per_atom": -2.066, "energy_above_hull_meV_per_atom": 65, "cohesive_energy_eV_per_atom": 5.94, "band_gap_eV": 0.0, "states_at_fermi_level_per_eV_per_atom": 0.28, "unenhanced_sommerfeld_coefficient_mJ_per_K2_per_mol_of_atoms": 0.66, "density_g_per_cm3": 4.95, "volume_Å3_per_atom": 19.24, "magnetic_order": "none", "dimensions_of_bonding": 3, "is_polar": false, "nearest_neighbours_Å": {"Y–N": 2.43, "Y–P": 2.68, "Y–S": 2.7}, "neighbours": {"Y1": "2 N at 2.52 Å, 3 S (1 at 2.71 and 2 at 2.88 Å), 1 P at 2.72 Å and 5 Y (1 at 3.38, 2 at 3.54 and 2 at 3.57 Å) [YN₂S₃P octahedron, angles 81 to 96°]", "Y2": "3 N (1 at 2.43 and 2 at 2.52 Å), 3 S (2 at 2.84 and 1 at 2.87 Å) and 7 Y at 3.37 to 3.61 Å [YN₃S₃ octahedron, angles 81 to 96°]", "Y3": "1 N at 2.50 Å, 2 P at 2.68 Å, 3 S (2 at 2.70 and 1 at 2.88 Å) and 4 Y (2 at 3.54 and 2 at 3.61 Å) [YNP₂S₃ octahedron, angles 84 to 96°]", "P": "6 Y (4 at 2.68 and 2 at 2.72 Å)", "N": "6 Y (1 at 2.43, 1 at 2.50 and 4 at 2.52 Å)", "S1": "6 Y (4 at 2.70 and 2 at 2.87 Å)", "S2": "6 Y (1 at 2.71, 2 at 2.84 and 3 at 2.88 Å)"}, "lowest_mixture_of_other_formulas": [{"formula": "Y4PS3", "space_group": "I4/mmm", "share_of_atoms": 0.667, "formation_energy_eV_per_atom": -2.216, "structure_is_from": "Alexandria"}, {"formula": "YN", "space_group": "Fm-3m", "share_of_atoms": 0.333, "formation_energy_eV_per_atom": -1.959, "structure_is_from": "the Materials Project"}], "energy_above_that_mixture_meV_per_atom": 65}, "notes_on_the_results": {"notes": ["Through its 1 P, 2 N and 3 S, Y1 shares edges with 12 Y, and corners with 6 Y (Y–N/P/S–Y 174 to 180°). Through its 3 N and 3 S, Y2 shares edges with 12 Y, and corners with 6 Y (Y–N/S–Y 174 to 180°). Through its 2 P, 1 N and 3 S, Y3 shares edges with 12 Y, and corners with 6 Y (Y–N/P/S–Y 175 to 180°).", "The formation energy is relative to hcp Y (ferromagnetic in r²SCAN, unlike the real metal; the moments lower that metal by about 40 meV per Y atom), black P (measured enthalpies usually start from red P or else from white P, which lies higher), N₂ molecules and orthorhombic S₈.", "No lower state came from starting with parallel spins."]}, "run_times": {"relaxation_and_ground_state": ["The learned potential PET-MAD, first guess at the structure, which DFT may not use (12 atoms): 13 s on 4 vCPUs (AMD EPYC).", "r²SCAN single point, 2 runs (12 atoms): 14 s (160 k-points, light settings) and 15 s (36 k-points, spin-polarised) on 4 vCPUs (AMD EPYC).", "r²SCAN single point, 3 runs (12 atoms): from 10 s (160 k-points, spin-polarised, light settings) to 13 s (450 k-points) on 16 vCPUs (AMD EPYC), summing to 36 s.", "r²SCAN relaxation (12 atoms, 160 k-points, 6 steps): 13 s on 16 vCPUs (AMD EPYC).", "r²SCAN single point with band energies (12 atoms, 192 k-points, bands at 282 k-points): 17 s on 16 vCPUs (AMD EPYC).", "Together these used 20 vCPU-minutes."]}}